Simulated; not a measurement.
{"material": "amorphous SiO₂/largely crystalline HfO₂ with an oxide layer of 75% Ge and 25% Po", "family": "dipole layers between amorphous silica and largely crystalline hafnia", "design": {"dopant": "Po", "codopant": "Ge", "share": 75}, "added_cations_1e14_per_cm2": {"Ge": 5.44, "Po": 1.81}, "method": "Learned potentials made this structure. NEP89 quenched the two films, and PET-MAD relaxed them, and then, with every mass set to 25 u, melted the middle of the stack at 5000 K, held it at 3200 K for 4.5 ps, cooled it to 1400 K in 9 ps and then to 100 K, and relaxed it. r²SCAN at 500 eV (PAW, Γ point, dipole correction) then relaxed it for up to 12 steps, towards 0.12 eV/Å. Atoms tagged 0 stayed where the potentials put them, and those tagged 2 moved as one body. The undoped stacks' and crystalline oxides' values were calculated beforehand in the DFT code, with the same PAW files. A threshold shift is the vacuum step of a blank, which is the same stack with a layer of HfO₂, less this stack's.", "check_against_measurements": "This method missed its check: for six elements, differences between mean shifts were 0.32 V off, where 0.25 was allowed and predicting no change gives 0.44. That supports a large change's direction, and not its size. The other quantities are unchecked. No measured shift was compared for Ge. No measured shift was compared for Po.", "limits": "There is no silicon channel, gate metal or fixed charge, and the layer was put at the interface by hand. The potentials have no explicit long-range electrostatics. PET-MAD's energies favour large dipoles more than r²SCAN's do, so it probably exaggerates differences between layers. The slab's free faces can set its gap. The melt's height is fixed by an assumed volume for each oxide, which the added thickness mostly repeats.", "note": "This is one small glass. Its step scatters from glass to glass by 0.6 to 1.2 V, depending on the layer, so only the mean of many is a prediction. A state's shares are as the DFT code divides it among the atoms, and another division would give other shares.", "zero_of_the_shifts": "The blank only adds HfO₂ to HfO₂, which should shift nothing, yet its vacuum step lies 0.26 ± 0.05 V from that of the stack with no layer, for an unknown cause. So the zero of these shifts is unsure by about that much, and those from the blank were mostly more negative than the measured ones.", "threshold_shift_of_all_cells_V": {"mean": -0.609, "standard_error": 0.074, "cells": 126, "mean_from_the_stack_with_no_layer": -0.348}, "r2SCAN": {"vacuum_step_hafnia_less_silica_eV": -1.055, "slab_gap_eV": 3.711, "highest_filled_state_shares": {"Si": 0.0, "O": 0.95, "Hf": 0.04, "Ge": 0.0, "Po": 0.0}, "lowest_empty_state_shares": {"Si": 0.01, "O": 0.48, "Hf": 0.06, "Ge": 0.04, "Po": 0.42}, "threshold_shift_V": -0.546, "largest_force_left_eV_per_angstrom": 0.073, "dopants": {"Ge": {"effective_coordination_number": 4.13, "oxygen_bond_angstrom": 1.763, "share_of_its_oxygens_on_Si": 0.19, "share_of_its_oxygens_on_Hf": 0.48}, "Po": {"effective_coordination_number": 3.45, "oxygen_bond_angstrom": 2.064, "share_of_its_oxygens_on_Si": 0.14, "share_of_its_oxygens_on_Hf": 0.43}}, "Si_O_Si_bridges": 45, "oxygens_on_one_Si": 6, "O_O_bonds": 0}, "structure_from_the_learned_potentials": {"cell_angstrom": [10.5, 10.5, 29.0], "elements": "Si Si Si Si O Si O O O O O O O O Si O Si O O O O Si Si O Si O Si Si O Si O Si O O Si O O Si Si O Si O O O Si O Si O O O O O O O O Si O O O Si O O O O O O Si O O O Si O O O O Hf Hf Hf O O Hf O Hf O Hf O O Hf O O Hf Hf O O Hf Hf O O Hf Hf O O O O Hf O O Hf O Hf O O Hf O O O O O O O Hf O O O O Hf Hf O O O O O Hf Hf O O O O O O O O Hf Hf O Ge O Ge O O O O Ge O O Ge O O O Ge O O Po O Ge O Po O", "tags": "101101010100101010011001100100000010100100011100110111110010110101011110122222222111122111122121111111221112212121212212111211212211122212122222111111111111111111111111", "positions_angstrom": [[6.102, 10.255, 13.181], [0.029, 0.477, 6.151], [4.384, 1.082, 10.95], [1.468, 1.064, 9.833], [0.359, 4.674, 5.511], [9.472, 2.71, 10.89], [9.82, 3.483, 7.534], [8.747, 1.511, 11.657], [0.684, 6.24, 7.721], [7.199, 10.08, 12.004], [0.181, 1.954, 5.499], [3.672, 9.9, 7.803], [9.961, 7.54, 10.078], [10.15, 7.222, 5.522], [4.494, 3.814, 9.464], [7.643, 7.976, 5.6], [10.278, 6.231, 9.099], [6.54, 6.491, 7.398], [8.519, 3.264, 5.231], [4.966, 10.45, 9.941], [1.08, 7.826, 12.095], [5.299, 6.483, 8.41], [2.772, 0.63, 7.201], [7.47, 6.608, 15.153], [8.539, 10.476, 11.268], [7.267, 3.893, 7.453], [9.726, 9.904, 8.672], [2.059, 4.996, 10.816], [4.418, 3.445, 7.902], [9.18, 8.419, 6.027], [9.658, 9.838, 5.351], [4.358, 3.107, 6.332], [4.987, 6.878, 5.32], [2.139, 1.494, 8.429], [0.324, 4.019, 13.02], [1.559, 10.446, 6.359], [6.122, 8.66, 13.649], [0.732, 6.16, 6.091], [6.57, 6.749, 5.81], [5.177, 7.97, 9.052], [3.713, 6.039, 5.982], [9.44, 8.628, 7.646], [3.912, 6.239, 7.586], [4.953, 2.546, 10.426], [4.179, 9.238, 9.219], [2.934, 6.326, 11.066], [8.556, 4.02, 8.408], [9.779, 0.637, 7.595], [4.912, 0.609, 12.431], [8.888, 7.423, 12.655], [2.232, 6.563, 5.59], [0.407, 2.183, 10.344], [5.36, 5.225, 9.489], [9.798, 9.634, 11.821], [8.443, 3.161, 9.741], [10.021, 8.041, 11.658], [7.074, 5.351, 5.16], [8.817, 5.601, 8.731], [9.604, 3.919, 11.954], [9.993, 3.36, 5.922], [0.652, 5.281, 10.077], [2.734, 1.039, 10.871], [3.708, 4.437, 5.634], [0.633, 10.159, 9.514], [3.584, 1.677, 6.243], [7.37, 4.17, 16.473], [7.146, 3.866, 5.828], [2.963, 4.044, 9.918], [2.956, 8.748, 10.202], [8.479, 10.146, 9.676], [2.636, 7.839, 11.513], [5.812, 2.971, 5.598], [2.759, 0.5, 17.955], [0.716, 6.569, 23.787], [7.719, 6.569, 23.78], [4.219, 10.45, 22.31], [5.968, 2.615, 23.41], [7.718, 10.452, 22.311], [5.968, 4.085, 22.018], [9.47, 6.614, 21.825], [9.467, 2.614, 23.417], [5.373, 3.853, 14.06], [3.907, 9.418, 17.914], [7.616, 5.283, 20.23], [1.141, 5.637, 15.631], [5.969, 6.613, 21.824], [9.469, 4.085, 22.026], [4.175, 4.417, 18.466], [2.213, 8.348, 18.014], [4.186, 5.605, 20.175], [7.384, 7.524, 17.135], [7.719, 5.2, 22.307], [7.714, 3.762, 23.838], [0.759, 5.436, 20.2], [0.719, 5.202, 22.313], [7.432, 4.123, 18.469], [2.283, 0.19, 13.402], [2.749, 3.127, 19.007], [0.835, 3.978, 18.66], [2.334, 1.285, 19.683], [7.997, 2.303, 19.065], [10.474, 5.156, 14.095], [2.465, 1.366, 21.828], [2.467, 9.338, 22.026], [9.621, 1.207, 19.753], [0.761, 0.05, 20.202], [4.016, 8.153, 19.736], [0.716, 10.452, 22.313], [5.97, 1.362, 21.827], [5.749, 7.059, 19.717], [2.464, 6.616, 21.829], [9.394, 4.733, 18.53], [4.218, 5.201, 22.309], [2.884, 5.385, 14.766], [4.22, 6.567, 23.783], [6.028, 0.539, 17.564], [9.467, 9.337, 22.021], [4.219, 3.76, 23.836], [4.305, 0.408, 20.043], [5.969, 9.334, 22.02], [6.191, 1.22, 19.538], [7.776, 0.125, 20.212], [4.398, 3.963, 16.616], [0.718, 1.32, 23.788], [0.89, 0.526, 15.519], [9.316, 6.456, 19.647], [2.468, 2.614, 23.413], [6.638, 5.865, 12.88], [7.717, 9.011, 23.838], [0.715, 9.012, 23.838], [0.399, 7.804, 19.451], [0.847, 4.071, 16.643], [2.323, 6.958, 19.674], [2.467, 7.865, 23.414], [4.219, 9.009, 23.837], [0.718, 3.762, 23.84], [7.657, 7.664, 19.301], [7.718, 1.319, 23.787], [2.388, 5.602, 18.173], [4.217, 1.318, 23.782], [2.468, 4.087, 22.024], [9.468, 1.365, 21.831], [5.968, 7.863, 23.41], [9.467, 7.863, 23.411], [9.369, 7.166, 17.581], [0.372, 8.274, 17.665], [0.827, 7.596, 16.041], [7.064, 0.269, 16.148], [6.389, 0.605, 14.545], [0.416, 2.528, 13.671], [3.501, 8.291, 12.809], [10.056, 9.858, 17.679], [1.69, 1.555, 14.314], [3.855, 9.302, 15.808], [0.042, 1.915, 17.966], [10.134, 0.82, 16.691], [3.084, 2.46, 14.705], [7.678, 9.146, 16.139], [5.988, 5.721, 18.185], [3.895, 3.969, 14.995], [1.711, 4.31, 12.239], [5.63, 3.14, 19.138], [2.406, 8.938, 14.482], [8.54, 1.253, 16.108], [7.286, 7.356, 13.461], [0.532, 2.626, 20.164], [7.268, 4.507, 14.452], [5.658, 8.254, 17.855]]}, "structure_after_r2SCAN": {"cell_angstrom": [10.5, 10.5, 29.0], "elements": "Si Si Si Si O Si O O O O O O O O Si O Si O O O O Si Si O Si O Si Si O Si O Si O O Si O O Si Si O Si O O O Si O Si O O O O O O O O Si O O O Si O O O O O O Si O O O Si O O O O Hf Hf Hf O O Hf O Hf O Hf O O Hf O O Hf Hf O O Hf Hf O O Hf Hf O O O O Hf O O Hf O Hf O O Hf O O O O O O O Hf O O O O Hf Hf O O O O O Hf Hf O O O O O O O O Hf Hf O Ge O Ge O O O O Ge O O Ge O O O Ge O O Po O Ge O Po O", "tags": "101101010100101010011001100100000010100100011100110111110010110101011110122222222111122111122121111111221112212121212212111211212211122212122222111111111111111111111111", "positions_angstrom": [[6.051, 10.12, 13.082], [0.029, 0.477, 6.151], [4.364, 1.078, 10.926], [1.455, 1.064, 9.826], [0.359, 4.674, 5.511], [9.463, 2.71, 10.902], [9.82, 3.483, 7.534], [8.729, 1.51, 11.666], [0.684, 6.24, 7.721], [7.173, 10.054, 11.929], [0.181, 1.954, 5.499], [3.672, 9.9, 7.803], [9.967, 7.556, 10.041], [10.15, 7.222, 5.522], [4.488, 3.815, 9.46], [7.643, 7.976, 5.6], [10.275, 6.229, 9.09], [6.54, 6.491, 7.398], [8.519, 3.264, 5.231], [4.967, 10.48, 9.89], [1.085, 7.821, 12.046], [5.299, 6.483, 8.41], [2.772, 0.63, 7.201], [7.423, 6.422, 14.987], [8.532, 10.477, 11.254], [7.267, 3.893, 7.453], [9.726, 9.904, 8.672], [2.045, 4.974, 10.772], [4.418, 3.445, 7.902], [9.18, 8.419, 6.027], [9.658, 9.838, 5.351], [4.358, 3.107, 6.332], [4.987, 6.878, 5.32], [2.139, 1.494, 8.429], [0.381, 3.958, 13.013], [1.559, 10.446, 6.359], [6.115, 8.505, 13.475], [0.732, 6.16, 6.091], [6.57, 6.749, 5.81], [5.183, 7.972, 9.052], [3.713, 6.039, 5.982], [9.44, 8.628, 7.646], [3.912, 6.239, 7.586], [4.935, 2.554, 10.437], [4.189, 9.242, 9.211], [2.91, 6.315, 10.97], [8.556, 4.02, 8.408], [9.779, 0.637, 7.595], [4.865, 0.507, 12.376], [8.92, 7.39, 12.62], [2.232, 6.563, 5.59], [0.385, 2.176, 10.331], [5.36, 5.223, 9.486], [9.783, 9.626, 11.808], [8.44, 3.172, 9.75], [10.03, 8.037, 11.625], [7.074, 5.351, 5.16], [8.817, 5.601, 8.731], [9.621, 3.912, 11.975], [9.993, 3.36, 5.922], [0.62, 5.259, 10.069], [2.716, 1.046, 10.863], [3.708, 4.437, 5.634], [0.634, 10.152, 9.509], [3.584, 1.677, 6.243], [7.377, 3.972, 16.25], [7.146, 3.866, 5.828], [2.943, 4.029, 9.865], [2.981, 8.768, 10.214], [8.479, 10.166, 9.661], [2.643, 7.81, 11.484], [5.812, 2.971, 5.598], [2.663, 0.26, 17.768], [0.653, 6.24, 23.582], [7.656, 6.24, 23.574], [4.156, 10.121, 22.104], [5.905, 2.286, 23.204], [7.655, 10.123, 22.106], [5.905, 3.756, 21.812], [9.407, 6.285, 21.619], [9.404, 2.286, 23.211], [5.454, 3.74, 13.889], [3.896, 9.222, 17.863], [7.556, 4.979, 20.008], [1.336, 5.407, 15.718], [5.906, 6.284, 21.619], [9.406, 3.757, 21.82], [4.126, 4.105, 18.25], [2.186, 8.15, 17.946], [4.1, 5.297, 19.951], [7.343, 7.292, 16.985], [7.656, 4.871, 22.101], [7.651, 3.434, 23.632], [0.731, 5.13, 19.976], [0.656, 4.873, 22.107], [7.384, 3.842, 18.248], [2.228, -0.03, 13.305], [2.679, 2.886, 18.858], [0.739, 3.638, 18.471], [2.248, 1.026, 19.498], [7.934, 2.017, 18.862], [10.607, 5.044, 14.148], [2.402, 1.037, 21.622], [2.404, 9.009, 21.82], [9.545, 0.873, 19.559], [0.696, -0.249, 19.994], [3.989, 7.846, 19.616], [0.653, 10.124, 22.107], [5.907, 1.034, 21.621], [5.699, 6.741, 19.53], [2.401, 6.288, 21.623], [9.343, 4.48, 18.306], [4.155, 4.872, 22.103], [3.02, 5.181, 14.746], [4.157, 6.238, 23.577], [5.952, 0.278, 17.43], [9.404, 9.008, 21.815], [4.156, 3.431, 23.63], [4.251, 0.08, 19.792], [5.906, 9.006, 21.815], [6.148, 0.972, 19.389], [7.715, -0.174, 20.006], [4.388, 3.447, 16.452], [0.655, 0.991, 23.582], [0.87, 0.39, 15.378], [9.276, 6.168, 19.457], [2.405, 2.285, 23.207], [6.767, 5.704, 12.652], [7.654, 8.682, 23.632], [0.652, 8.683, 23.633], [0.355, 7.52, 19.308], [0.913, 3.707, 16.466], [2.293, 6.665, 19.485], [2.404, 7.536, 23.208], [4.156, 8.68, 23.631], [0.655, 3.434, 23.634], [7.611, 7.367, 19.138], [7.655, 0.991, 23.581], [2.346, 5.393, 17.853], [4.154, 0.989, 23.576], [2.405, 3.758, 21.818], [9.404, 1.037, 21.625], [5.906, 7.534, 23.204], [9.404, 7.535, 23.205], [9.336, 6.955, 17.418], [0.345, 8.063, 17.548], [0.867, 7.392, 15.951], [6.999, 0.038, 16.028], [6.293, 0.428, 14.47], [0.429, 2.415, 13.548], [3.509, 8.141, 12.81], [10.007, 9.644, 17.516], [1.685, 1.392, 14.148], [3.854, 9.132, 15.733], [-0.047, 1.679, 17.805], [10.079, 0.602, 16.511], [3.136, 2.301, 14.262], [7.622, 8.923, 15.995], [5.915, 5.43, 17.959], [3.979, 3.712, 14.821], [1.738, 4.274, 12.191], [5.579, 2.882, 18.971], [2.401, 8.771, 14.448], [8.48, 1.015, 15.936], [7.283, 7.206, 13.319], [0.465, 2.311, 19.992], [7.34, 4.344, 14.244], [5.62, 7.997, 17.725]]}, "run_times": ["melt and quench of 2 cells with the learned potential PET-MAD, 64 runs (168 atoms): 3,401 to 5,595 s each on 4 vCPUs (AMD EPYC, Intel Xeon).", "r²SCAN relaxation, 128 runs (168 atoms): 415 to 2,333 s each on 16 vCPUs (AMD EPYC, Intel Xeon).", "HSE06 single point, 4 runs (168 atoms): 967 to 1,011 s each on 16 vCPUs (AMD EPYC)."]}